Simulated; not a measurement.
{"formula": "Cd12Ge17B8O58", "space_group": "P-4", "property": "the band gap in the modified Becke–Johnson potential, a semilocal stand-in for a hybrid", "method": {"name": "the mBJ potential, starting from the crystal as relaxed in r²SCAN", "program": "VASP 6.6.1", "run_in": "mBJ", "in_general": "Tran and Blaha's potential (2009) is made for gaps. It is self-consistent on the ground state's structure and magnetic order, without spin–orbit coupling. In our tests against measured gaps, it erred by 0.2 eV without bias for 29 common s–p semiconductors, where r²SCAN was 0.55 too low. mBJ averaged 0.7 too low for wide-gap insulators, 0.4 for empty d shells and 1.3 for copper(I). Open d shells can be far off. VASP gives the potential and its levels, and our own scripts find the band edges.", "caveats": ["The authors of mBJ fitted its two parameters to the measured band gaps of 23 solids, and this crystal may have been among them."]}, "values": {"band_gap_in_mBJ_in_eV": 4.14, "excess_of_the_least_direct_gap_over_the_band_gap_in_mBJ_in_eV": 0.17}, "structure": {"cell": {"a": 14.967, "c": 4.707}, "sites": [["Cd", "4h", 0.0108, 0.3244, 0.4862], ["Cd", "4h", 0.1067, 0.8536, 0.4889], ["Cd", "4h", 0.2459, 0.6387, 0.4981], ["Ge", "1a", 0, 0, 0], ["Ge", "4h", 0.1042, 0.514, 0.9999], ["Ge", "4h", 0.1916, 0.2832, 0.0001], ["Ge", "4h", 0.2166, 0.4228, 0.4982], ["Ge", "4h", 0.3553, 0.463, 0.9926], ["B", "4h", 0.0272, 0.185, 0.9605], ["B", "4h", 0.1185, 0.708, 0.9735], ["O", "2g", 0, 0.5, 0.1769], ["O", "4h", 0.0219, 0.0952, 0.7983], ["O", "4h", 0.0343, 0.1784, 0.2562], ["O", "4h", 0.0506, 0.7666, 0.848], ["O", "4h", 0.1019, 0.6183, 0.8302], ["O", "4h", 0.1066, 0.2278, 0.8145], ["O", "4h", 0.1128, 0.433, 0.731], ["O", "4h", 0.1216, 0.7068, 0.273], ["O", "4h", 0.1429, 0.3493, 0.2668], ["O", "4h", 0.1859, 0.52, 0.2682], ["O", "4h", 0.2053, 0.7382, 0.835], ["O", "4h", 0.2568, 0.3291, 0.7271], ["O", "4h", 0.2813, 0.5033, 0.7277], ["O", "4h", 0.3127, 0.3943, 0.2622], ["O", "4h", 0.3993, 0.5585, 0.1639]], "relaxed_in": "r²SCAN", "starting_structure": "a measured one from the Crystallography Open Database"}, "notes_on_the_results": {"notes": ["Band gap in mBJ, by VASP, on the structure that r²SCAN gave: 4.14 eV, indirect, from Z to Γ. The least direct gap is 4.30 eV, at Γ.", "The potential's strength c, which follows from the cell's mean of |∇ρ|/ρ, is 1.43. Becke and Johnson's own potential has c = 1.", "Band gap in r²SCAN itself, by our DFT code in the ground state: 2.70 eV, indirect, from R to Γ."]}, "run_times": {"this_calculation": ["VASP, mBJ ground state and band-edge search (95 atoms, 12 k-points): 2.9 h on 60 vCPUs (Intel Xeon)."]}}